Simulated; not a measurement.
{"material": "Si₀.₄₆₈₇₅Ge₀.₅₃₁₂₅/Ge on Si(001)", "family": "junctions of silicon, germanium and tin", "design": {"substrate": "Si", "face": "001", "first": "Si0.46875Ge0.53125", "second": "Ge"}, "junction": "Si₀.₄₆₈₇₅Ge₀.₅₃₁₂₅/Ge on Si(001)", "substrate": "Si", "face": "001", "method": "VASP. Each layer is strained to the substrate's lattice and relaxed in r²SCAN+rVV10. Its band edges are HSE06's, plus the shift that spin–orbit coupling gives the valence edge in r²SCAN. A superlattice of the two, relaxed in r²SCAN, lines them up. An alloy's conduction edge is the centre of its lowest unfolded valley. Its valence edge comes from the centre of its cell's three top levels, split again by the standard three-band formula, with its parents' calculated splitting under this strain and the cell's own strength of spin–orbit coupling.", "check_against_measurements": {"summary": "Against 19 measured junctions on (001), the barrier for holes missed by 0.10 eV on average, which passed narrowly. Most were measured by only one laboratory each, 17 have pure silicon as one side, and only three differ in tin, by up to 10%. The four barriers for electrons all join silicon to alloys with at most 35% germanium, so those in germanium-rich or tin alloys are unchecked, as are junctions of germanium with its tin alloys, the (110) face and the gaps.", "properties": {"barrier for holes": {"bar": "met", "least_change_taken_as_resolved": "0.2 eV"}, "barrier for electrons": {"bar": "missed, with only four measured junctions against the six needed, though those were 0.05 eV off on average", "least_change_taken_as_resolved": "0.2 eV"}}}, "limits": "The atoms are at rest and the interfaces abrupt. Each layer is taken as coherent and uniform, whether or not it could be grown so. This method's gaps are mostly too small, by up to about 0.3 eV in cubic III–V compounds, 0.5 in cubic II–VI ones and 0.9 in ZnO, so it can close a narrow gap that is really open. Against the centre of the top levels in cells of 256 atoms, in r²SCAN without spin–orbit coupling, an alloy's valence edge was mostly within 0.04 eV, but up to 0.12 too low in alloys of very unlike anions, whose highest, partly localised level lay up to 0.18 above it. The small cell also mixes the valleys, so the conduction edge can lie 0.3 eV above the cell's lowest level, and is then uncertain by about 0.1.", "definition": "A barrier is the step in energy that a carrier meets in passing from the first layer into the second, as the mean of the superlattice's two interfaces. For electrons it is the second layer's conduction edge less the first's, and for holes the first layer's valence edge less the second's.", "barriers_eV": {"HSE06": {"electrons": 0.202, "holes": -0.469}, "HSE06 with spin–orbit coupling": {"electrons": 0.202, "holes": -0.505}}, "alignment_as_calculated": "of type II, with electrons in the first layer and holes in the second, whose edges lie 0.25 eV apart", "first_layer": {"material": "Si0.46875Ge0.53125", "cell": "one special quasirandom structure of 32 atoms", "unstrained_a_by_Vegards_law_A": 5.548, "mean_strain_in_plane_percent": -2.09, "strain_along_growth_axis_percent": 1.32, "mean_tensile_stress_in_plane_GPa": -3.4, "mean_bond_lengths_A": {"Ge–Ge": 2.419, "Si–Ge": 2.376, "Si–Si": 2.34}, "band_gap_eV": {"HSE06": 0.82, "HSE06 with spin–orbit coupling": 0.758}, "HSE06_valleys_above_conduction_edge_eV": {"Δ": [0.0, 0.0, 0.29], "X": [0.14, 0.14, 0.39], "L": [0.57, 0.58, 0.58, 0.6], "Γ": [1.77]}, "splitting_of_top_two_valence_bands_from_its_parents_under_this_strain_eV": 0.096, "small_cells_own_highest_level_above_the_valence_edge_eV": 0.003, "structure_before_relaxing": {"cell_A": [[7.682, 0.0, 0.0], [0.0, 7.682, 0.0], [0.0, 0.0, 11.319]], "symbols": ["Ge", "Ge", "Ge", "Ge", "Si", "Si", "Si", "Ge", "Ge", "Si", "Ge", "Ge", "Si", "Ge", "Ge", "Ge", "Ge", "Si", "Si", "Si", "Si", "Ge", "Si", "Si", "Ge", "Ge", "Ge", "Si", "Si", "Si", "Ge", "Si"], "positions_A": [[0.0, 0.0, 0.707], [1.92, 0.0, 2.122], [1.92, 1.92, 3.537], [0.0, 1.92, 4.952], [0.0, 0.0, 6.367], [1.92, 0.0, 7.782], [1.92, 1.92, 9.196], [0.0, 1.92, 10.611], [0.0, 3.841, 0.707], [1.92, 3.841, 2.122], [1.92, 5.762, 3.537], [0.0, 5.762, 4.952], [0.0, 3.841, 6.367], [1.92, 3.841, 7.782], [1.92, 5.762, 9.196], [0.0, 5.762, 10.611], [3.841, 0.0, 0.707], [5.762, 0.0, 2.122], [5.762, 1.92, 3.537], [3.841, 1.92, 4.952], [3.841, 0.0, 6.367], [5.762, 0.0, 7.782], [5.762, 1.92, 9.196], [3.841, 1.92, 10.611], [3.841, 3.841, 0.707], [5.762, 3.841, 2.122], [5.762, 5.762, 3.537], [3.841, 5.762, 4.952], [3.841, 3.841, 6.367], [5.762, 3.841, 7.782], [5.762, 5.762, 9.196], [3.841, 5.762, 10.611]]}, "structure_after_relaxing": {"cell_A": [[7.682, 0.0, 0.0], [0.0, 7.682, 0.0], [0.0, 0.0, 11.242]], "symbols": ["Ge", "Ge", "Ge", "Ge", "Si", "Si", "Si", "Ge", "Ge", "Si", "Ge", "Ge", "Si", "Ge", "Ge", "Ge", "Ge", "Si", "Si", "Si", "Si", "Ge", "Si", "Si", "Ge", "Ge", "Ge", "Si", "Si", "Si", "Ge", "Si"], "positions_A": [[-0.036, 0.014, 0.726], [1.936, 0.003, 2.112], [1.951, 1.95, 3.534], [-0.027, 1.919, 4.937], [0.025, 0.012, 6.356], [1.937, 0.03, 7.703], [1.95, 1.893, 9.112], [-0.0, 1.921, 10.484], [0.026, 3.828, 0.727], [1.938, 3.836, 2.113], [1.951, 5.73, 3.536], [0.0, 5.761, 4.974], [-0.031, 3.828, 6.355], [1.935, 3.811, 7.702], [1.951, 5.792, 9.112], [-0.004, 5.762, 10.536], [3.876, 0.012, 0.667], [5.743, 0.03, 2.135], [5.731, 1.892, 3.535], [3.865, 1.919, 4.938], [3.818, 0.01, 6.303], [5.748, 0.026, 7.708], [5.732, 1.948, 9.112], [3.841, 1.921, 10.487], [3.815, 3.83, 0.667], [5.744, 3.812, 2.135], [5.732, 5.793, 3.536], [3.842, 5.761, 4.97], [3.872, 3.83, 6.303], [5.746, 3.815, 7.708], [5.731, 5.731, 9.112], [3.845, 5.762, 10.534]]}}, "second_layer": {"material": "Ge", "cell": "four atoms", "unstrained_a_by_Vegards_law_A": 5.65, "mean_strain_in_plane_percent": -3.86, "strain_along_growth_axis_percent": 2.84, "mean_tensile_stress_in_plane_GPa": -6.5, "mean_bond_lengths_A": {"Ge–Ge": 2.408}, "band_gap_eV": {"HSE06": 0.553, "HSE06 with spin–orbit coupling": 0.455}, "HSE06_valleys_above_conduction_edge_eV": {"Δ": [-0.0, -0.0, 0.68], "L": [0.13, 0.13, 0.13, 0.13], "X": [0.23, 0.23, 0.83], "Γ": [0.62]}, "r2SCAN_splitting_of_top_two_valence_bands_eV": 0.162, "structure_before_relaxing": {"cell_A": [[3.841, 0.0, 0.0], [0.0, 3.841, 0.0], [0.0, 0.0, 5.863]], "symbols": ["Ge", "Ge", "Ge", "Ge"], "positions_A": [[0.0, 0.0, 0.733], [1.92, 0.0, 2.199], [1.92, 1.92, 3.664], [0.0, 1.92, 5.13]]}, "structure_after_relaxing": {"cell_A": [[3.841, 0.0, 0.0], [0.0, 3.841, 0.0], [0.0, 0.0, 5.81]], "symbols": ["Ge", "Ge", "Ge", "Ge"], "positions_A": [[0.0, -0.0, 0.726], [1.92, 0.0, 2.179], [1.92, 1.92, 3.632], [-0.0, 1.92, 5.084]]}}, "superlattice_before_relaxing": {"cell_A": [[7.682, 0.0, 0.0], [0.0, 7.682, 0.0], [0.0, 0.0, 34.294]], "symbols": ["Ge", "Ge", "Ge", "Ge", "Si", "Si", "Si", "Ge", "Ge", "Si", "Ge", "Ge", "Si", "Ge", "Ge", "Ge", "Ge", "Si", "Si", "Si", "Si", "Ge", "Si", "Si", "Ge", "Ge", "Ge", "Si", "Si", "Si", "Ge", "Si", "Ge", "Ge", "Ge", "Ge", "Ge", "Si", "Ge", "Ge", "Ge", "Si", "Si", "Si", "Ge", "Ge", "Ge", "Si", "Ge", "Ge", "Ge", "Ge", "Ge", "Ge", "Ge", "Ge", "Ge", "Ge", "Ge", "Ge", "Ge", "Ge", "Ge", "Ge", "Ge", "Ge", "Ge", "Ge", "Ge", "Ge", "Ge", "Ge", "Ge", "Ge", "Ge", "Ge", "Ge", "Ge", "Ge", "Ge", "Ge", "Ge", "Ge", "Ge", "Ge", "Ge", "Ge", "Ge", "Ge", "Ge", "Ge", "Ge", "Ge", "Ge", "Ge", "Ge"], "positions_A": [[7.646, 0.014, 0.726], [1.936, 0.003, 2.112], [1.951, 1.95, 3.534], [7.655, 1.919, 4.937], [0.025, 0.012, 6.356], [1.937, 0.03, 7.703], [1.95, 1.893, 9.112], [7.682, 1.921, 10.484], [0.026, 3.828, 0.727], [1.938, 3.836, 2.113], [1.951, 5.73, 3.536], [0.0, 5.761, 4.974], [7.651, 3.828, 6.355], [1.935, 3.811, 7.702], [1.951, 5.792, 9.112], [7.678, 5.762, 10.536], [3.876, 0.012, 0.667], [5.743, 0.03, 2.135], [5.731, 1.892, 3.535], [3.865, 1.919, 4.938], [3.818, 0.01, 6.303], [5.748, 0.026, 7.708], [5.732, 1.948, 9.112], [3.841, 1.921, 10.487], [3.815, 3.83, 0.667], [5.744, 3.812, 2.135], [5.732, 5.793, 3.536], [3.842, 5.761, 4.97], [3.872, 3.83, 6.303], [5.746, 3.815, 7.708], [5.731, 5.731, 9.112], [3.845, 5.762, 10.534], [7.646, 0.014, 11.968], [1.936, 0.003, 13.354], [1.951, 1.95, 14.776], [7.655, 1.919, 16.179], [0.026, 3.828, 11.969], [1.938, 3.836, 13.355], [1.951, 5.73, 14.778], [0.0, 5.761, 16.216], [3.876, 0.012, 11.909], [5.743, 0.03, 13.376], [5.731, 1.892, 14.777], [3.865, 1.919, 16.18], [3.815, 3.83, 11.909], [5.744, 3.812, 13.377], [5.732, 5.793, 14.778], [3.842, 5.761, 16.212], [0.0, 0.0, 17.589], [1.92, 0.0, 19.042], [1.92, 1.92, 20.494], [0.0, 1.92, 21.947], [0.0, 0.0, 23.4], [1.92, 0.0, 24.852], [1.92, 1.92, 26.305], [0.0, 1.92, 27.757], [0.0, 0.0, 29.21], [1.92, 0.0, 30.663], [1.92, 1.92, 32.115], [0.0, 1.92, 33.568], [0.0, 3.841, 17.589], [1.92, 3.841, 19.042], [1.92, 5.762, 20.494], [0.0, 5.762, 21.947], [0.0, 3.841, 23.4], [1.92, 3.841, 24.852], [1.92, 5.762, 26.305], [0.0, 5.762, 27.757], [0.0, 3.841, 29.21], [1.92, 3.841, 30.663], [1.92, 5.762, 32.115], [0.0, 5.762, 33.568], [3.841, 0.0, 17.589], [5.762, 0.0, 19.042], [5.762, 1.92, 20.494], [3.841, 1.92, 21.947], [3.841, 0.0, 23.4], [5.762, 0.0, 24.852], [5.762, 1.92, 26.305], [3.841, 1.92, 27.757], [3.841, 0.0, 29.21], [5.762, 0.0, 30.663], [5.762, 1.92, 32.115], [3.841, 1.92, 33.568], [3.841, 3.841, 17.589], [5.762, 3.841, 19.042], [5.762, 5.762, 20.494], [3.841, 5.762, 21.947], [3.841, 3.841, 23.4], [5.762, 3.841, 24.852], [5.762, 5.762, 26.305], [3.841, 5.762, 27.757], [3.841, 3.841, 29.21], [5.762, 3.841, 30.663], [5.762, 5.762, 32.115], [3.841, 5.762, 33.568]]}, "superlattice_after_relaxing": {"cell_A": [[7.682, 0.0, 0.0], [0.0, 7.682, 0.0], [0.0, 0.0, 34.294]], "symbols": ["Ge", "Ge", "Ge", "Ge", "Si", "Si", "Si", "Ge", "Ge", "Si", "Ge", "Ge", "Si", "Ge", "Ge", "Ge", "Ge", "Si", "Si", "Si", "Si", "Ge", "Si", "Si", "Ge", "Ge", "Ge", "Si", "Si", "Si", "Ge", "Si", "Ge", "Ge", "Ge", "Ge", "Ge", "Si", "Ge", "Ge", "Ge", "Si", "Si", "Si", "Ge", "Ge", "Ge", "Si", "Ge", "Ge", "Ge", "Ge", "Ge", "Ge", "Ge", "Ge", "Ge", "Ge", "Ge", "Ge", "Ge", "Ge", "Ge", "Ge", "Ge", "Ge", "Ge", "Ge", "Ge", "Ge", "Ge", "Ge", "Ge", "Ge", "Ge", "Ge", "Ge", "Ge", "Ge", "Ge", "Ge", "Ge", "Ge", "Ge", "Ge", "Ge", "Ge", "Ge", "Ge", "Ge", "Ge", "Ge", "Ge", "Ge", "Ge", "Ge"], "positions_A": [[7.649, 0.003, 0.728], [1.926, -0.004, 2.134], [1.945, 1.953, 3.542], [7.656, 1.92, 4.951], [0.026, 0.014, 6.365], [1.938, 0.031, 7.705], [1.95, 1.893, 9.109], [7.682, 1.921, 10.478], [0.018, 3.84, 0.728], [1.927, 3.844, 2.124], [1.945, 5.728, 3.557], [0.0, 5.761, 4.995], [7.651, 3.826, 6.365], [1.936, 3.81, 7.704], [1.951, 5.793, 9.11], [7.678, 5.762, 10.534], [3.871, 0.003, 0.711], [5.752, 0.024, 2.149], [5.737, 1.891, 3.545], [3.865, 1.919, 4.94], [3.817, 0.012, 6.306], [5.747, 0.026, 7.709], [5.732, 1.947, 9.109], [3.841, 1.921, 10.477], [3.821, 3.84, 0.711], [5.753, 3.819, 2.159], [5.737, 5.796, 3.559], [3.841, 5.761, 4.98], [3.873, 3.828, 6.306], [5.745, 3.813, 7.709], [5.731, 5.729, 9.11], [3.845, 5.762, 10.527], [7.643, 0.016, 11.962], [1.939, 0.006, 13.337], [1.957, 1.944, 14.77], [7.655, 1.919, 16.156], [0.029, 3.825, 11.963], [1.941, 3.832, 13.348], [1.957, 5.735, 14.757], [0.0, 5.761, 16.173], [3.878, 0.013, 11.897], [5.739, 0.032, 13.369], [5.726, 1.898, 14.768], [3.867, 1.919, 16.174], [3.812, 3.828, 11.897], [5.741, 3.808, 13.359], [5.726, 5.786, 14.756], [3.842, 5.761, 16.187], [0.003, 0.003, 17.615], [1.931, 0.005, 19.049], [1.927, 1.923, 20.5], [0.0, 1.92, 21.945], [0.002, -0.001, 23.397], [1.919, -0.0, 24.853], [1.92, 1.92, 26.304], [0.001, 1.921, 27.755], [-0.002, -0.0, 29.205], [1.918, -0.002, 30.655], [1.917, 1.915, 32.108], [-0.001, 1.922, 33.564], [-0.01, 3.836, 17.615], [1.93, 3.835, 19.037], [1.926, 5.758, 20.49], [0.003, 5.761, 21.942], [0.0, 3.842, 23.398], [1.919, 3.841, 24.853], [1.92, 5.762, 26.304], [0.0, 5.762, 27.754], [0.004, 3.842, 29.205], [1.918, 3.844, 30.666], [1.917, 5.768, 32.118], [-0.008, 5.763, 33.57], [3.84, 0.002, 17.574], [5.753, -0.002, 19.047], [5.755, 1.917, 20.501], [3.841, 1.92, 21.957], [3.84, -0.001, 23.404], [5.763, -0.001, 24.852], [5.762, 1.921, 26.304], [3.84, 1.921, 27.756], [3.843, -0.0, 29.208], [5.763, 0.001, 30.661], [5.764, 1.927, 32.106], [3.841, 1.921, 33.55], [3.852, 3.838, 17.574], [5.752, 3.842, 19.058], [5.756, 5.764, 20.502], [3.838, 5.761, 21.954], [3.841, 3.842, 23.404], [5.763, 3.842, 24.852], [5.762, 5.761, 26.304], [3.841, 5.762, 27.755], [3.837, 3.842, 29.208], [5.763, 3.841, 30.65], [5.764, 5.756, 32.105], [3.848, 5.763, 33.556]]}, "run_times": ["r²SCAN+rVV10 relaxation of a strained layer in VASP, 2 runs (4 to 32 atoms): 154 to 1,401 s each on 16 vCPUs (AMD EPYC, Intel Xeon).", "r²SCAN and HSE06 levels of a strained layer in VASP, 2 runs (4 to 32 atoms): 197 to 1,440 s each on 16 vCPUs (AMD EPYC).", "r²SCAN levels of a strained layer, without and with spin–orbit coupling, in VASP, 2 runs (4 to 32 atoms): 65 to 614 s each on 16 vCPUs (AMD EPYC, Intel Xeon).", "r²SCAN relaxation of the superlattice in VASP (96 atoms): 972 s on 60 vCPUs (AMD EPYC)."]}